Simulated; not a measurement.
{"formula": "C16H16N2O4S", "space_group": "P2_1", "property": "relaxed structure and formation energy", "method": {"name": "r²SCAN+rVV10", "program": "dft", "known_error": "On molecular and organic crystals with hydrogen in our tests, none with a Hubbard U, it put 14 formation energies 0.1 eV per atom below their measured enthalpies, and made volumes 5% too small, on average. Its competing phases and elements may have used any of our builds. Put on one zero, their energies agreed within 0.13 meV per atom in nine of ten, but about one magnetic run in fifty ended in another state."}, "notes": ["The hull is built from a list of measured and predicted phases of these elements, in the same method. Most of those were relaxed by a learned potential and then loosely by DFT, which in a few left the potential's cell as it was.", "The formation energy leaves out zero-point energy, which matters with so much hydrogen, and in our tests those of compounds rich in N–H bonds lay 0.06 to 0.19 eV per atom below their measured enthalpies.", "The cohesive energy is relative to free atoms, and not to free molecules.", "An organic compound can lie far above the hull and still keep, since its bonds change only over high barriers.", "The groups are judged by their atoms' distances, and leave out bonds to metals.", "A label such as C1 counts that element's sites, in the structure's order.", "The formation energy is relative to graphite, H₂ molecules, O₂ molecules, N₂ molecules and orthorhombic S₈.", "Our list of phases has no other structure of this formula, so none was compared.", "In a crystal of molecules, the gap in r²SCAN+rVV10 was typically 35 to 45% narrower than by G₀W₀ in our tests."], "values": {"formation_energy_eV_per_atom": -0.141, "energy_above_hull_meV_per_atom": 293, "cohesive_energy_eV_per_atom": 4.88, "band_gap_eV": 2.0, "gap_is_direct": false, "least_direct_gap_eV": 2.06, "density_g_per_cm3": 1.52, "volume_Å3_per_atom": 9.32, "magnetic_order": "none", "covalent_groups_of_non_metals_per_formula_unit": {"C16H16N2O4S": 1}, "dimensions_of_bonding": 0, "is_polar": true, "nearest_neighbours_Å": {"H–N": 1.02, "C–H": 1.08, "O–N": 1.23, "C–O": 1.24, "C–C": 1.38, "O–S": 1.49}, "neighbours": {"C1": "2 H at 1.09 and 1.10 Å (109° apart), 1 C at 1.51 Å and 1 S at 1.83 Å (C–C–S 109°)", "C2, C4, C6, C7, C11, C12, C13, C15 and C16": "1 H at 1.08 to 1.09 Å and 2 C at 1.38 to 1.39 Å (C–C–C 118 to 120°)", "C3": "1 O at 1.24 Å, 1 N at 1.34 Å (O–C–N 124°) and 1 C at 1.51 Å", "C5": "2 C at 1.39 Å (122° apart) and 1 S at 1.80 Å", "C8": "2 C at 1.39 Å and 1 N at 1.45 Å", "C9": "1 H at 1.09 Å, 1 N at 1.46 Å and 2 C at 1.51 and 1.52 Å", "C10": "3 C (2 at 1.39 and 1 at 1.51 Å)", "C14": "3 H at 1.09 Å and 1 C at 1.52 Å", "H1, H2, H3, H4, H5, H6, H7, H8, H10, H11, H12, H13, H14, H15 and H16": "1 C at 1.08 to 1.10 Å", "H9": "1 N at 1.02 Å, facing 1 O at 2.16 Å (N–H···O 157°)", "O1 and O3": "1 N at 1.23 Å", "O2": "1 C at 1.24 Å", "O4": "1 S at 1.49 Å", "N1": "1 H at 1.02 Å and 2 C at 1.34 and 1.46 Å (C–N–C 122°)", "N2": "2 O at 1.23 Å (124° apart) and 1 C at 1.45 Å", "S": "1 O at 1.49 Å and 2 C at 1.80 and 1.83 Å"}, "lowest_mixture_of_other_formulas": [{"formula": "C", "share_of_atoms": 0.41}, {"formula": "H2O", "space_group": "R-3", "share_of_atoms": 0.308, "formation_energy_eV_per_atom": -1.067, "structure_is_from": "the Materials Project"}, {"formula": "(NH4)2S", "space_group": "Fm-3m", "share_of_atoms": 0.282, "formation_energy_eV_per_atom": -0.377, "structure_is_from": "OQMD"}], "energy_above_that_mixture_meV_per_atom": 293}, "structure": {"cell": {"a": 5.33, "b": 7.894, "c": 17.367, "beta": 95.68}, "sites": [["C", "2a", 0.0049, 0, 0.2418], ["C", "2a", 0.0432, 0.5021, 0.4654], ["C", "2a", 0.0443, 0.325, 0.7275], ["C", "2a", 0.0951, 0.0459, 0.8718], ["C", "2a", 0.0996, 0.7425, 0.8649], ["C", "2a", 0.1022, 0.2304, 0.0902], ["C", "2a", 0.101, 0.5043, 0.5453], ["C", "2a", 0.1131, 0.5325, 0.0865], ["C", "2a", 0.15, 0.5668, 0.3302], ["C", "2a", 0.2029, 0.5795, 0.4172], ["C", "2a", 0.2027, 0.898, 0.8474], ["C", "2a", 0.21, 0.3776, 0.0654], ["C", "2a", 0.3183, 0.5849, 0.5779], ["C", "2a", 0.3325, 0.4447, 0.2969], ["C", "2a", 0.4199, 0.661, 0.45], ["C", "2a", 0.4766, 0.664, 0.5297], ["H", "2a", 0.0256, 0.9415, 0.4186], ["H", "2a", -0.0069, 0.0942, 0.2877], ["H", "2a", 0.0433, 0.0227, 0.6837], ["H", "2a", 0.1266, 0.9385, 0.5592], ["H", "2a", 0.1694, 0.1686, 0.8584], ["H", "2a", 0.1866, 0.0126, 0.2183], ["H", "2a", 0.1775, 0.1082, 0.0757], ["H", "2a", 0.2871, 0.4297, 0.2347], ["H", "2a", 0.336, 0.7797, 0.2847], ["H", "2a", 0.3226, 0.3203, 0.3236], ["H", "2a", 0.3632, 0.9012, 0.8139], ["H", "2a", 0.3686, 0.373, 0.0312], ["H", "2a", 0.3657, 0.5852, 0.6402], ["H", "2a", 0.3531, 0.2275, 0.4463], ["H", "2a", 0.4528, 0.2214, 0.5867], ["H", "2a", 0.5256, 0.4911, 0.3082], ["O", "2a", 0.1756, 0.8214, 0.0929], ["O", "2a", 0.261, 0.2743, 0.7218], ["O", "2a", 0.4153, 0.6729, 0.0251], ["O", "2a", 0.4628, 0.6186, 0.7897], ["N", "2a", 0.1631, 0.7324, 0.2927], ["N", "2a", 0.2425, 0.6861, 0.0665], ["S", "2a", 0.2506, 0.5555, 0.8318]], "relaxed_in": "r²SCAN+rVV10", "before_relaxation": {"source": "a measured one from the Crystallography Open Database", "space_group": "P2_1", "cell": {"a": 5.374, "b": 8, "c": 17.73, "beta": 94.03}, "sites": [["C", "2a", 0.0016, 0, 0.2418], ["C", "2a", 0.0448, 0.5158, 0.4669], ["C", "2a", 0.047, 0.3284, 0.7264], ["C", "2a", 0.0958, 0.0377, 0.87], ["C", "2a", 0.0995, 0.7373, 0.8625], ["C", "2a", 0.1023, 0.2267, 0.0924], ["C", "2a", 0.1016, 0.5191, 0.5446], ["C", "2a", 0.1098, 0.5241, 0.0876], ["C", "2a", 0.1462, 0.5777, 0.3331], ["C", "2a", 0.1991, 0.5921, 0.418], ["C", "2a", 0.2011, 0.8921, 0.8449], ["C", "2a", 0.2093, 0.3727, 0.0674], ["C", "2a", 0.3137, 0.6016, 0.5742], ["C", "2a", 0.323, 0.4543, 0.2992], ["C", "2a", 0.4111, 0.6755, 0.4478], ["C", "2a", 0.4673, 0.6806, 0.5255], ["H", "2a", 0.0049, 0.9648, 0.4225], ["H", "2a", 0.0087, 0.0839, 0.283], ["H", "2a", 0.0273, 0.0336, 0.6766], ["H", "2a", 0.102, 0.9605, 0.5529], ["H", "2a", 0.1625, 0.1439, 0.8585], ["H", "2a", 0.1638, 0.0007, 0.2186], ["H", "2a", 0.1659, 0.1208, 0.079], ["H", "2a", 0.2784, 0.4425, 0.2449], ["H", "2a", 0.305, 0.7819, 0.2856], ["H", "2a", 0.3099, 0.3454, 0.3239], ["H", "2a", 0.3426, 0.8972, 0.8157], ["H", "2a", 0.3479, 0.3686, 0.037], ["H", "2a", 0.3534, 0.604, 0.6272], ["H", "2a", 0.3882, 0.2384, 0.4547], ["H", "2a", 0.4822, 0.2293, 0.5851], ["H", "2a", 0.4946, 0.4956, 0.3069], ["O", "2a", 0.164, 0.8115, 0.0896], ["O", "2a", 0.2605, 0.2757, 0.7214], ["O", "2a", 0.4063, 0.6634, 0.0233], ["O", "2a", 0.4611, 0.6146, 0.7869], ["N", "2a", 0.1583, 0.7409, 0.2948], ["N", "2a", 0.235, 0.6784, 0.0654], ["S", "2a", 0.2475, 0.5525, 0.8288]]}}, "measured": ["Measured at 93 K: a = 5.374 Å, b = 8.000 Å, c = 17.730 Å and β = 94.03° (Journal of the American Chemical Society, 2006; COD 4110739). The relaxed volume is 4.4% smaller. In the measured cell, the relaxed fractional coordinates put every atom but H within 0.15 Å of its measured place, and every H within 0.27 Å. A measured place of H is often rough, above all where it was found with X-rays, which hardly see H and put it too near the atom that it is bonded to."], "notes_on_the_results": {"notes": ["DFT reaches this structure both by itself and after a learned potential has taken the relaxation's first steps. No distortion of lower symmetry was looked for, except any that an order of spins or orbitals brings, so the crystal may be unstable against one.", "The strongest bonds, judged by their lengths, form separate C₁₆H₁₆O₄N₂S groups, and the shortest contact between those is H–O at 2.06 Å. Between atoms other than H it is C–O at 3.09 Å.", "No moments survive from a start with parallel spins.", "The band gap is indirect, from Γ to a point near k = (0.43, 0, −0.14). The least direct gap lies at the zone-boundary point k = (0.5, 0, 0). Here k is in the reciprocal axes of the conventional cell."]}, "run_times": {"relaxation_and_ground_state": ["The learned potential PET-MAD, first guess at the structure, which DFT may not use (78 atoms): 62 s on 4 vCPUs (AMD EPYC).", "r²SCAN+rVV10 single point, 2 runs (78 atoms, 12 k-points, spin-polarised): 23 to 24 s each on 16 vCPUs (Intel Xeon).", "r²SCAN+rVV10 relaxation, 5 runs (78 atoms): from 16 s (12 k-points, 2 steps) to 97 s (12 k-points, 15 steps) on 16 vCPUs (Intel Xeon), summing to 3.8 min.", "r²SCAN+rVV10 single point with band energies, 3 runs (78 atoms, 12 k-points): from 20 s (bands at 10 k-points) to 49 s (bands at 43 k-points) on 16 vCPUs (Intel Xeon), summing to 99 s.", "Together these used 1.7 vCPU-hours."]}}